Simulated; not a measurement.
{"formula": "HfSe2", "space_group": "R-3m", "property": "spin–orbit splittings at the band edges", "method": {"name": "r²SCAN with spin–orbit coupling", "program": "dft", "known_error": "In our tests on 11 semiconductors with no atom heavier than tellurium, r²SCAN's split-off energies were typically 5% under the measured ones (in Carrier and Wei, arXiv:cond-mat/0403409), while its gaps are usually too narrow, and its spin splittings have had only one test against measurement (Sakano et al., arXiv:1205.3005)."}, "notes": ["The bands, and so the gap, were made self-consistent with spin–orbit coupling, with no atom moved.", "The crystal has an inversion, which with time reversal keeps every level twofold, so no band's spins are split.", "Coordinates of k are in the reciprocal axes of the conventional cell.", "The remaining notes are on the crystal's structure and ground state.", "With spin–orbit coupling a gap in r²SCAN+rVV10 is usually too narrow, so it needn't be nearer the real one than the gap without."], "caution": "The crystal's structure or ground state is in some doubt; see the notes after the results.", "structure": {"cell": {"a": 3.754, "c": 19.073}, "sites": [["Hf", "3a", 0, 0, 0], ["Se", "6c", 0, 0, 0.2517]], "relaxed_in": "r²SCAN+rVV10", "starting_structure": "a calculated one from the Alexandria database"}, "values": {"r²SCAN_gap_without_the_coupling_eV": 0.7, "r²SCAN_gap_with_the_coupling_eV": 0.53, "valence_top_at": "Γ", "conduction_bottom_at": "zone-boundary point k = (0, 0.5, 1)", "valence_split_off_energy_eV": 0.53, "valence_spin_splitting_meV": 0, "valence_spin_splitting_coefficient_α_eV_Å": 0, "conduction_spin_splitting_meV": 0, "conduction_spin_splitting_coefficient_α_eV_Å": 0}, "measured": ["Measured on HfSe2 (P-3m1): band gap 1.1 eV.", "Measured on HfSe2 (1T octahedral layered, P-3m1): band gap 1.13 eV."], "ground_state": {"method": "r²SCAN+rVV10", "program": "dft", "energy_above_hull_meV_per_atom": 9, "magnetic_order": "none"}, "notes_on_the_results": {"notes": ["Without the coupling, the valence edge at Γ has three levels within 166 meV. With it, the second pair of levels there lies 115 meV lower than the first, and the third 609 meV lower. That fits one threefold level which the crystal field has split, with a split-off energy of 533 meV, though the levels' orbitals weren't examined.", "Without the coupling, the conduction edge isn't a threefold level that lies clear of the other bands, so it gets no split-off energy.", "The remaining notes are on the crystal's structure and ground state.", "The crystal lies 9 meV per atom above another structure of this formula, one from the Materials Project in space group P-3m1.", "At its size, the gap in r²SCAN+rVV10 is typically 20 to 40% too narrow, by our tests, and can be under half the real one."]}, "run_times": {"this_property": ["r²SCAN single point, 2 runs (3 atoms): 5 s (108 k-points) and 6 s (500 k-points) on 4 vCPUs (AMD EPYC).", "r²SCAN single point with band energies, 2 runs (3 atoms, 256 k-points): 5 s (bands at 8 k-points) and 6 s (bands at 154 k-points) on 4 vCPUs (AMD EPYC).", "r²SCAN+SOC single point with band energies (3 atoms, 196 k-points, with a search for the band edges over many further k-points): 11 s on 4 vCPUs (AMD EPYC).", "Together these used 2.2 vCPU-minutes."]}}